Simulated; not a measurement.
{"formula": "CrSbPoO6", "space_group": "P-31c", "property": "Bader charges", "method": {"name": "r²SCAN+U (U = 1 eV on Cr), with Bader's analysis of the density", "program": "our DFT code", "known_error": "In our tests on over 100 crystals, our DFT code's and VASP's mean charges of an element differed by 0.01 e in the median, and by about 0.3 e at most, in perchlorates, where our DFT code's match a calculation with all the electrons."}, "notes": ["A Bader charge is not an oxidation state: in a salt it's usually smaller, and in an alloy it also counts how the atoms share the space.", "Our own script averages the atoms' charges, and gives any maximum of the density on a bond between two like atoms of a non-metal or metalloid to those atoms.", "The values leave out spin–orbit coupling.", "The remaining notes are on the crystal's structure and ground state.", "Nearly all the compounds of Po from which the hull is built are copies of like elements' compounds, so a missing competing phase is likelier than usual.", "Without spin–orbit coupling, the gap in r²SCAN+U of a compound of Pb, Bi or Po can be far wider than the real one, as it is in PbTe and Bi₂Te₃.", "With spin–orbit coupling a gap in r²SCAN+U is usually too narrow, so it needn't be nearer the real one than the gap without.", "r²SCAN+U can choose the wrong magnetic order, or give one to a crystal that really has none."], "caution": "The crystal's structure or ground state is in some doubt; see the notes after the results.", "structure": {"cell": {"a": 5.188, "c": 9.496}, "sites": [["Cr", "2c", "1/3", "2/3", 0.25], ["Sb", "2d", "2/3", "1/3", 0.25], ["Po", "2b", 0, 0, 0], ["O", "12i", -0.0002, 0.3577, 0.1366]], "relaxed_in": "r²SCAN+U (U = 1 eV on Cr)", "starting_structure": "a guess, made by putting other elements into another crystal's structure, with its cell estimated from like compounds, by learned potentials and a fit to DFT's volumes"}, "values": {"mean_charges_e": {"Cr": 1.89, "Sb": 3.06, "Po": 2.56, "O": -1.25}, "mean_basin_volumes_Å3": {"Cr": 7.7, "Sb": 8.9, "Po": 15.7, "O": 13.1}}, "ground_state": {"method": "r²SCAN+U", "program": "our DFT code", "energy_above_hull_meV_per_atom": 17, "magnetic_order": "antiferromagnetic"}, "notes_on_the_results": {"notes": ["The remaining notes are on the crystal's structure and ground state.", "The ground state's band edges weren't searched for again with spin–orbit coupling, so its gap with that may be too wide."]}, "run_times": {"this_property": ["Our DFT code, r²SCAN+U single point with Bader charges (36 atoms, 128 k-points, spin-polarised): 95 s on 16 vCPUs (Intel Xeon)."]}}